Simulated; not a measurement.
{"formula": "La2ZrS5", "space_group": "Pnma", "property": "large polarons", "method": {"name": "r²SCAN, by Fröhlich's model and Feynman's solution of it, from the band masses, the Born charges and the vibrations at Γ", "program": "dft", "known_error": "In our tests on six simple semiconductors and halides, the electrons' coupling lay within 20% of the value that follows from measurements in five (listed by Devreese, arXiv:cond-mat/0004497) and was half of it in CuCl (whose measured phonon we took from memory), and holes, edges of d or f bands and compounds of Pb, Bi or Po weren't tested."}, "notes": ["Masses are in electron masses, at the polar phonons' energy from each band edge, and α is the Fröhlich coupling. The model leaves out short-range forces, which can trap a carrier whatever its α.", "The remaining notes are on the crystal's structure and ground state.", "The gap in r²SCAN is typically 20 to 30% too narrow, by our tests."], "caution": "Some of these results are doubtful; see the notes after them.", "structure": {"cell": {"a": 11.599, "b": 8.224, "c": 7.445}, "sites": [["La", "8d", 0.1724, 0.0013, 0.0529], ["Zr", "4c", 0.0093, 0.25, 0.5729], ["S", "4c", 0.0046, 0.25, 0.9417], ["S", "4c", 0.19, 0.25, 0.3576], ["S", "4c", 0.2932, 0.25, 0.8368], ["S", "8d", 0.0762, 0.5339, 0.6739]], "relaxed_in": "r²SCAN", "starting_structure": "a measured one from the Crystallography Open Database"}, "values": {"electron_frohlich_coupling": 1.37, "electron_polaron_binding_meV": 48, "electron_polaron_mass_m_e": 1.0, "hole_frohlich_coupling": 1.14, "hole_polaron_binding_meV": 40, "hole_polaron_mass_m_e": 0.66, "mean_longitudinal_polar_phonon_meV": 34}, "ground_state": {"method": "r²SCAN", "program": "dft", "energy_above_hull_meV_per_atom": 0, "magnetic_order": "none"}, "notes_on_the_results": {"notes": ["ε∞ is 8.19 and ε₀ is 21.1, and 1/ε∞ − 1/ε₀, as a mean over directions, is 0.0746. The longitudinal polar modes that screen most lie between 17 and 42 meV.", "Electrons, at Γ: the conductivity mass is 0.81, and α uses ⟨√m⟩² = 0.82. Summed over the polar modes, α is 1.37, and with a mean phonon of 34 meV the length √(ħ/2mω) is 11.6 Å. The polaron is bound by 47.8 meV, and its mass is 1.0.", "Holes, at Γ: the conductivity mass is 0.53, and α uses ⟨√m⟩² = 0.56. Summed over the polar modes, α is 1.14, and with a mean phonon of 34 meV the length √(ħ/2mω) is 14.0 Å. The polaron is bound by 39.7 meV, and its mass is 0.66. By direction and band, the masses run from about 0.34 to 1.0 or more, so one mass stands for them only roughly.", "With so narrow a calculated gap, ε∞ and a light band's mass can be far off, and the polarons' values with them."]}, "run_times": {"this_property": ["r²SCAN DFPT Γ-point phonons, permittivity and Born charges with their ground state (32 atoms, 36 k-points, further k-points of its own for the field's response): 6.4 min on 16 vCPUs (Intel Xeon).", "r²SCAN single point with band energies (32 atoms, 18 k-points, bands at 56 k-points): 27 s on 16 vCPUs (Intel Xeon).", "Together these used 1.8 vCPU-hours."]}}